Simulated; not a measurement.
{"formula": "Sr2NiF8", "space_group": "C2/m", "property": "orbital make-up of the electronic states", "method": {"name": "r²SCAN+U (U = 2.4 eV on Ni), with Löwdin's projections of the states", "program": "our DFT code", "known_error": "In our tests on eleven compounds of Cr to Ni, VASP's U, which acts on other orbitals than our DFT code's, gave the d states 1 to 9 points more of the valence edge, in one made the lowest empty state another band's, and moved the d states' centre up by up to 0.4 eV and the anion's p down by up to 0.6 in the five where those were compared, while another choice of orbitals often changes a share by 10 to 60% of itself."}, "notes": ["Our DFT code projects the states on free atoms' orbitals, made orthogonal by Löwdin's method, and our own script averages over energy, so counts and shares are approximate.", "A shell's centre is the mean energy of the middle 80% of its filled states, over all its element's atoms, and its marks are the means around their 10% and 90% points. Its count includes its share of the bonds, so a formally empty shell has one too.", "What a shell has below the lowest energy that is counted, as in the 2s bands of N, O and F, is left out, so its count can be short.", "Energies are from the valence-band top, and states are counted down to −12 eV. A shell may have gaps between its marks, so its centre is a mean and needn't be a level. Weight in a distant band can pull a mark far out, and the centre too.", "The U lowers the filled states of the shell that it acts on and raises the empty ones, so these figures depend on its size.", "The shares of the highest filled and the lowest empty state are means over any states that are degenerate with them. Those within 0.3 eV can differ, since a flatter band nearby can outweigh that state.", "The rest of the states lies in shells that aren't named, such as most elements' outer s, or in no orbital, as between the atoms. Most metals' empty p shells aren't projected on, so their neighbours' counts and shares take in part of that weight.", "The empty d shell of Sr is projected on for the shares, and not for the counts.", "The d shell of Sr is wide enough to take in part of the neighbours' states, so its weight in the filled states can be too high.", "The remaining notes are on the crystal's structure and ground state.", "In a compound of low-spin Fe, Co or Ni without moments, the gap in r²SCAN+U can be too wide as well as too narrow."], "values": {"filled_shells": {"Ni 3d": {"electrons_per_atom": 7.7, "centre_eV": -4.38, "lower_mark_eV": -5.3, "upper_mark_eV": -1.4}, "F 2p": {"electrons_per_atom": 5.6, "centre_eV": -1.84, "lower_mark_eV": -4.6, "upper_mark_eV": -0.3}}, "shares_within_0.3_eV_of_the_valence_band_top_percent": {"F 2p": 96, "Sr 4d": 1, "Ni 3d": 1, "the rest": 2}, "shares_within_0.3_eV_of_the_conduction_band_bottom_percent": {"Ni 3d": 55, "F 2p": 40, "Sr 4d": 1, "the rest": 3}, "shares_of_the_highest_filled_state_percent": {"F 2p": 97, "Sr 4d": 1, "the rest": 3}, "shares_of_the_lowest_empty_state_percent": {"Ni 3d": 56, "F 2p": 38, "Sr 4d": 2, "the rest": 4}}, "structure": {"cell": {"a": 9.806, "b": 7.458, "c": 4.65, "beta": 109.89}, "sites": [["Sr", "4i", 0.3352, 0, 0.6445], ["Ni", "2a", 0, 0, 0], ["F", "4i", 0.11, 0, 0.7706], ["F", "4i", 0.4072, 0, 0.1943], ["F", "8j", 0.1161, 0.1668, 0.2375]], "relaxed_in": "r²SCAN+U (U = 2.4 eV on Ni)", "starting_structure": "a calculated one from the Alexandria database"}, "ground_state": {"method": "r²SCAN+U", "program": "our DFT code", "energy_above_hull_meV_per_atom": 52, "magnetic_order": "none"}, "run_times": {"this_property": ["Our DFT code, r²SCAN+U single point with density of states, 2 runs (11 atoms, 150 k-points, 1,300-point k-mesh for the density of states): 17 to 29 s each on 16 vCPUs.", "Of these, the runs added for the analysis of the shells (methods run: r²SCAN+U) used 7.7 vCPU-minutes.", "Of these, the runs added for the analysis of the band edges (methods run: r²SCAN+U) used 4.5 vCPU-minutes.", "A calculation may also rest on runs that weren't added for it."]}}